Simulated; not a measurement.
{"formula": "PbGd2I2", "space_group": "P-3m1", "property": "relaxed structure and formation energy", "method": {"name": "r²SCAN+rVV10", "program": "our DFT code", "known_error": "On layered crystals in our tests, it missed measured formation enthalpies by 0.08 eV per atom and volumes by 1.9% on average. Its competing phases and elements may have used any of our builds. Put on one zero, their energies agreed within 0.13 meV per atom in nine of ten, but about one magnetic run in fifty ended in another state."}, "notes": ["A learned potential took the relaxation's first steps, and DFT finished it. No distortion of lower symmetry was looked for, except any that an order of spins or orbitals brings, so the crystal may be unstable against one.", "The values with spin–orbit coupling rest on a further run, with no atom moved and the spins started along c. All the others leave it out. In our tests on six compounds, our DFT code and VASP differed by 0.01 eV per atom on average in the coupling's effect on the formation energy.", "The hull is built from a list of measured and predicted phases of these elements, in the same method. Most of those were relaxed by a learned potential and then loosely by DFT, which in a few left the potential's cell as it was.", "Without spin–orbit coupling, which lowers free atoms of Tl, Pb, Bi and Po, the cohesive energy is too high.", "Our list of phases has no other structure of this formula, so none was compared.", "Without spin–orbit coupling, the gap in r²SCAN+rVV10 of a compound of Pb, Bi or Po can be far wider than the real one, as it is in PbTe and Bi₂Te₃.", "With spin–orbit coupling a gap in r²SCAN+rVV10 is usually too narrow, so it needn't be nearer the real one than the gap without.", "r²SCAN+rVV10 can choose the wrong magnetic order, or give one to a crystal that really has none."], "structure": {"cell": {"a": 4.425, "c": 10.723}, "sites": [["Pb", "1a", 0, 0, 0], ["Gd", "2d", "1/3", "2/3", 0.1612], ["I", "2d", "1/3", "2/3", 0.6595]], "relaxed_in": "r²SCAN+rVV10", "before_relaxation": {"source": "a calculated one from the Alexandria database", "space_group": "P-3m1", "cell": {"a": 4.447, "c": 11.308}, "sites": [["Pb", "1a", 0, 0, 0], ["Gd", "2d", "1/3", "2/3", 0.1568], ["I", "2d", "1/3", "2/3", 0.6732]]}}, "values": {"formation_energy_eV_per_atom": -1.217, "energy_above_hull_meV_per_atom": 0, "cohesive_energy_eV_per_atom": 4.13, "band_gap_eV": 0.2, "gap_is_direct": false, "least_direct_gap_eV": 0.62, "density_g_per_cm3": 7.08, "volume_Å3_per_atom": 36.36, "magnetic_order": "antiferromagnetic", "kind_of_order_is_decided_in_this_method": true, "net_moment_μB_per_formula_unit": 0.0, "formation_energy_with_spin_orbit_eV_per_atom": -1.228, "band_gap_with_spin_orbit_eV": 0.0, "dimensions_of_bonding": 2, "is_polar": false, "nearest_neighbours_Å": {"Pb–Gd": 3.08, "Gd–I": 3.2}, "neighbours": {"Pb": "6 Gd at 3.08 Å [octahedron]", "Gd": "3 Pb at 3.08 Å and 3 I at 3.20 Å", "I": "3 Gd at 3.20 Å"}, "lowest_mixture_of_other_formulas": [{"formula": "Gd5Pb4", "space_group": "Pnma", "share_of_atoms": 0.45, "formation_energy_eV_per_atom": -0.723, "structure_is_by_analogy": true}, {"formula": "GdI3", "space_group": "R-3", "share_of_atoms": 0.4, "formation_energy_eV_per_atom": -1.594, "structure_is_by_analogy": true}, {"formula": "GdI2", "space_group": "R3m", "share_of_atoms": 0.15, "formation_energy_eV_per_atom": -1.533, "structure_is_from": "Alexandria"}], "energy_above_that_mixture_meV_per_atom": -24}, "notes_on_the_results": {"notes": ["Through its 3 I, Gd shares corners with 6 Gd (Gd–I–Gd 88°). That count leaves out Pb.", "The strongest bonds, judged by their lengths, form layers, and the shortest contact between those is I–I at 4.27 Å.", "The formation energy is relative to fcc Pb, ferromagnetic hcp Gd and solid I₂.", "The band gap is indirect, from Γ to M. The least direct gap lies at M.", "With spin–orbit coupling it has no gap, as the valence and conduction bands overlap by at least 0.05 eV."]}, "run_times": {"relaxation_and_ground_state": ["The learned potential PET-OMat, first guess at the structure, which DFT may not use (5 atoms): 12 s on 4 vCPUs (AMD EPYC).", "Our DFT code, r²SCAN+rVV10 single point, 10 runs (spin-polarised): from 7 s to 63 s (both of those: 5 atoms, 243 k-points, light settings) on 4 vCPUs, summing to 3.9 min.", "Our DFT code, r²SCAN+rVV10 relaxation, 4 runs (5 atoms, spin-polarised): from 20 s (243 k-points, 2 steps) to 62 s (243 k-points, 4 steps) on 4 vCPUs, summing to 2.2 min.", "Our DFT code, r²SCAN+rVV10 single point with band energies, 3 runs (5 atoms, spin-polarised): from 15 s (72 k-points, bands at 9 k-points) to 66 s (243 k-points, bands at 70 k-points) on 4 vCPUs (Intel Xeon), summing to 1.7 min.", "Our DFT code, r²SCAN+rVV10+SOC single point with band energies (5 atoms, 72 k-points, bands at 9 k-points): 18 s on 4 vCPUs (Intel Xeon 6975P-C).", "Together these used 33 vCPU-minutes."]}}